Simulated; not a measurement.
{"formula": "CdPoI6", "space_group": "C2/m", "property": "orbital make-up of the electronic states", "method": {"name": "r²SCAN+rVV10, with Löwdin's projections of the states", "program": "our DFT code", "known_error": "In our tests on 61 crystals, our DFT code and VASP agreed within 0.05 eV on a centre and 1 point on a share nine times in ten, but another choice of orbitals often changes a share by 10 to 60% of itself, and typically moves a centre by 0.1 eV, or by 0.3 for an early metal's d and 0.7 for a metal's p."}, "notes": ["Our DFT code projects the states on free atoms' orbitals, made orthogonal by Löwdin's method, and our own script averages over energy, so counts and shares are approximate.", "A shell's centre is the mean energy of the middle 80% of its filled states, over all its element's atoms, and its marks are the means around their 10% and 90% points. Its count includes its share of the bonds, so a formally empty shell has one too.", "In our tests against measurement (in arXiv:1505.05245 and arXiv:2007.11150), r²SCAN put the d states of Zn and Cd 1.6 to 3.2 eV too high.", "Energies are from the valence-band top, and states are counted down to −17 eV. A shell may have gaps between its marks, so its centre is a mean and needn't be a level. Weight in a distant band can pull a mark far out, and the centre too.", "The shares of the highest filled and the lowest empty state are means over any states that are degenerate with them. Those within 0.3 eV can differ, since a flatter band nearby can outweigh that state.", "The rest of the states lies in shells that aren't named, such as most elements' outer s, or in no orbital, as between the atoms. Most metals' empty p shells aren't projected on, so their neighbours' counts and shares take in part of that weight.", "These states are calculated without spin–orbit coupling, which would split I 5p and Po 6p, and could mix or swap the make-up of the band edges.", "The remaining notes are on the crystal's structure and ground state.", "Nearly all the compounds of Po from which the hull is built are copies of like elements' compounds, so a missing competing phase is likelier than usual.", "Without spin–orbit coupling, the gap in r²SCAN+rVV10 of a compound of Pb, Bi or Po can be far wider than the real one, as it is in PbTe and Bi₂Te₃.", "With spin–orbit coupling a gap in r²SCAN+rVV10 is usually too narrow, so it needn't be nearer the real one than the gap without."], "structure": {"cell": {"a": 7.257, "b": 12.571, "c": 7.29, "beta": 90.43}, "sites": [["Cd", "2a", 0, 0, 0], ["Po", "2c", 0, 0, 0.5], ["I", "4i", 0.3304, 0, 0.7525], ["I", "8j", 0.1648, 0.1651, 0.2509]], "relaxed_in": "r²SCAN+rVV10", "starting_structure": "a guess, made by putting other elements into another crystal's structure, with its cell estimated from like compounds, by learned potentials and a fit to DFT's volumes"}, "values": {"filled_shells": {"Cd 4d": {"electrons_per_atom": 10.0, "centre_eV": -7.89, "lower_mark_eV": -7.9, "upper_mark_eV": -7.8}, "Po 6p": {"electrons_per_atom": 3.1, "centre_eV": null, "lower_mark_eV": null, "upper_mark_eV": -3.2}, "I 5p": {"electrons_per_atom": 5.3, "centre_eV": -1.4, "lower_mark_eV": -3.6, "upper_mark_eV": -0.3}}, "shares_within_0.3_eV_of_the_valence_band_top_percent": {"I 5p": 99, "the rest": 1}, "shares_within_0.3_eV_of_the_conduction_band_bottom_percent": {"Po 6p": 45, "I 5p": 44, "the rest": 11}, "shares_of_the_highest_filled_state_percent": {"I 5p": 100}, "shares_of_the_lowest_empty_state_percent": {"Po 6p": 47, "I 5p": 38, "the rest": 15}}, "ground_state": {"method": "r²SCAN+rVV10", "program": "our DFT code", "energy_above_hull_meV_per_atom": 34, "magnetic_order": "none"}, "notes_on_the_results": {"notes": ["Part of Po 6p lies far down, among the s bands, which pull its lower mark down to −9.9 eV, and can pull its centre too, which comes out at −4.36 eV, so neither is given as a value.", "The remaining notes are on the crystal's structure and ground state.", "The crystal's structure is within 0.1 Å of space group P-31m."]}, "run_times": {"this_property": ["Our DFT code, r²SCAN+rVV10 single point with density of states (8 atoms, 4×4×4 k-mesh, 648-point k-mesh for the density of states): 37 s on 16 vCPUs (Intel Xeon)."]}}